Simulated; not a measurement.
{"formula": "Tl4PbTe3", "space_group": "I4/mcm", "property": "the band gap in the modified Becke–Johnson potential, a semilocal stand-in for a hybrid", "method": {"name": "the mBJ potential, starting from the crystal as relaxed in r²SCAN+rVV10", "program": "VASP 6.6.1", "run_in": "mBJ", "in_general": "Tran and Blaha's potential (2009) is made for gaps. It is self-consistent on the ground state's structure and magnetic order, without spin–orbit coupling. In our tests against measured gaps, it erred by 0.2 eV without bias for 29 common s–p semiconductors, where r²SCAN was 0.55 too low. mBJ averaged 0.7 too low for wide-gap insulators, 0.4 for empty d shells and 1.3 for copper(I). Open d shells can be far off. VASP gives the potential and its levels, and our own scripts find the band edges.", "caveats": ["The authors of mBJ fitted its two parameters to the measured band gaps of 23 solids, and this crystal may have been among them."]}, "structure": {"cell": {"a": 8.87, "c": 13.137}, "sites": [["Tl", "16l", 0.146, 0.646, 0.1605], ["Pb", "4c", 0, 0, 0], ["Te", "4a", 0, 0, 0.25], ["Te", "8h", 0.3356, 0.8356, 0]], "relaxed_in": "r²SCAN+rVV10", "starting_structure": "a measured one from the Crystallography Open Database"}, "values": {"band_gap_in_mBJ_in_eV": 0.44, "excess_of_the_least_direct_gap_over_the_band_gap_in_mBJ_in_eV": 0}, "notes_on_the_results": {"notes": ["Band gap in mBJ, by VASP, on the structure that r²SCAN+rVV10 gave: 0.44 eV, direct, at Γ.", "The potential's strength c, which follows from the cell's mean of |∇ρ|/ρ, is 1.21. Becke and Johnson's own potential has c = 1.", "Band gap in r²SCAN+rVV10 itself, by our DFT code in the ground state: 0.36 eV, direct, at Γ."]}, "run_times": {"this_calculation": ["VASP, mBJ ground state and band-edge search (16 atoms, 75 k-points): 7.2 min on 16 vCPUs (Intel Xeon)."]}}